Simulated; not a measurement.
{"formula": "Ge3N4", "space_group": "P6_3/m", "property": "dielectric response", "method": {"name": "r²SCAN perturbation theory, at 0 K", "program": "dft", "known_error": "In our tests against measurements, in r²SCAN, electronic permittivities of main-group and closed-shell compounds were typically 4% too high (65 crystals), and static ones under 20 were 4% off (85, mostly measured at room temperature)."}, "notes": ["The indices and the reflectance, at normal incidence, hold well below the gap and above the vibrations, and the polarisability is by Clausius and Mossotti's relation. A single permittivity is a mean over directions, and the single index and the reflectance follow from the mean electronic permittivity. The principal indices are listed lowest first, and the birefringence is their spread.", "Tensors have x along a and y in the plane of a and b, and a Born tensor is that of the atom at its site's listed position, with a row for each direction of the field. An element's sites are numbered in the structure's order.", "The listed frequencies are harmonic, at Γ and transverse, with each degenerate set given once. Stability away from Γ wasn't calculated.", "The remaining notes are on the crystal's structure and ground state.", "The gap in r²SCAN is typically 20 to 30% too narrow, by our tests."], "values": {"static_permittivity": 9.33, "electronic_permittivity": 4.77, "ionic_permittivity": 4.55, "refractive_index": 2.18, "principal_refractive_indices": [2.174, 2.174, 2.206], "birefringence": 0.032, "reflectance_below_the_gap": 0.138, "electronic_polarisability_Å3_per_formula_unit": 11.5, "static_permittivity_tensor": [[9.38, 0, 0], [0, 9.38, 0], [0, 0, 9.23]], "electronic_permittivity_tensor": [[4.73, 0, 0], [0, 4.73, 0], [0, 0, 4.87]], "born_charges_e": [{"site": "Ge", "mean": 3.41, "tensor": [[3.49, -0.18, 0], [-0.17, 3.31, 0], [0, 0, 3.41]]}, {"site": "N1", "mean": -2.55, "tensor": [[-3.0, -0.02, 0], [0.02, -3.0, 0], [0, 0, -1.63]]}, {"site": "N2", "mean": -2.56, "tensor": [[-2.85, 0.75, 0], [0.72, -1.96, 0], [0, 0, -2.87]]}], "infrared_active_frequencies_cm-1": [239, 280, 343, 724, 761, 901], "permittivity_that_each_adds": [0.64, 0.86, 0.88, 0.81, 1.34, 0.02], "other_optical_frequencies_cm-1": [113, 118, 131, 160, 172, 173, 246, 284, 319, 321, 374, 380, 448, 742, 756, 773, 800, 812, 900, 916], "highest_polar_longitudinal_frequency_cm-1": 931}, "measured": ["Measured on Ge3N4 (Fd-3m): highest zone-centre phonon 854 cm⁻¹ (polycrystal, Raman).", "Measured on Ge3N4 (Fd-3m): highest zone-centre phonon 856 cm⁻¹ (powder, Raman spectroscopy).", "Measured on Ge3N4 (Fd-3m): refractive index 2.4 (Brillouin scattering combined with laser ultrasonics).", "Measured on Ge3N4 (amorphous): static permittivity 8 (film, vapor deposited, average over growth temperatures)."], "structure": {"cell": {"a": 8.043, "c": 3.08}, "sites": [["Ge", "6h", 0.1713, 0.4063, 0.25], ["N", "2c", "1/3", "2/3", 0.25], ["N", "6h", 0.3306, 0.3028, 0.25]], "relaxed_in": "r²SCAN", "starting_structure": "a calculated one from the Materials Project"}, "ground_state": {"method": "r²SCAN", "program": "dft", "energy_above_hull_meV_per_atom": 0, "magnetic_order": "none"}, "notes_on_the_results": {"notes": ["Of the 4.55 that the ions add to the mean permittivity, 1.34 comes from the vibration at 761 cm⁻¹ (kinetic energy 87% N and 13% Ge), 0.88 from that at 343 cm⁻¹ (58% Ge and 42% N) and 0.86 from that at 280 cm⁻¹ (56% N and 44% Ge). The lowest vibration that adds 0.1 or more is at 239 cm⁻¹ (96% N), and adds 0.64. The polar vibrations' mean frequency, weighted by what each adds and taken over inverse squares, is 368 cm⁻¹.", "The lowest optical vibration's kinetic energy is 89% Ge and 11% N, and the highest one's 95% N.", "The structure's symmetry forbids piezoelectricity."]}, "run_times": {"this_property": ["r²SCAN DFPT Γ-point phonons, permittivity and Born charges with their ground state (14 atoms, 144 k-points, 432-point k-mesh for the field's response in a reduced basis): 2.8 min on 16 vCPUs (AMD EPYC)."]}}